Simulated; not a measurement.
{"subject": "Diffusion of one Pt adatom on Ir(111) under 3% of biaxial compression", "series": ["Adatoms on Ir(111) under 3% of biaxial compression, in which the adatom changes", "Pt adatoms on Ir(111), under strain, in which the biaxial strain changes"], "substrate": "The cell has Ir₆₄ and one adatom, in 10.52 × 10.52 Å at 60°, and is 22.1 Å high. It was cut from the fcc crystal (a = 3.834 Å in r²SCAN+rVV10), with close-packed rows along x, and its lowest 32 atoms are held. The clean slab was relaxed in each semilocal method, also from one random shake, which found nothing lower by over 0.02 eV. No other reconstruction was tried, whatever the real face does.", "method": {"r²SCAN+rVV10": "Plane-wave PAW in the DFT code, with a cutoff of 570 eV (the middle of a smooth one), 3 × 3 k-points centred on Γ, Gaussian smearing of 0.15 eV extrapolated to zero, and a dipole correction. Sites and saddles were run without spin, unless a test of each found a lower magnetic state. Each site and saddle is converged to 0.03 eV/Å on DFT's own forces, and each saddle's DFT curvature along its path is negative or nearly zero, unless a doubt says otherwise. Forces had an SCF tolerance of 1e-6 eV an atom, which is looser than the default. Each energy had the default, and the program's search for lower electronic states.", "PBEsol": "Converged in the same way at its own lattice constant (-0.1%), with a cutoff of 420 eV. Its points began at r²SCAN+rVV10's, and it had no search of its own for other sites or paths.", "RPBE": "Converged in the same way at its own lattice constant (+1.4%), with a cutoff of 420 eV. Its points began at r²SCAN+rVV10's, and it had no search of its own for other sites or paths.", "search": "The learned potential PET-MAD-S v1.6.0, corrected to this case's 12 r²SCAN+rVV10 points, proposed the structures. From 6 unlike places it found 2 sites and traced 2 paths between sites, and 4 exchanges with one surface atom, of which DFT followed the lowest if it came within about 0.6 eV of the hops. Every energy here is DFT's, but which sites a saddle joins, and the stability of each point in other directions, rest on that corrected potential. An exchange that DFT didn't follow can still end far below the adatom's lowest site.", "left_out": "The energies have no zero-point or thermal part, and no spin–orbit coupling. The cell is neutral, and the surface has no defects but those named."}, "known_errors": ["No measurement on a strained, capped, alloyed or partly covered metal was compared. Against 87 measured barriers on flat faces, mostly of metals, r²SCAN+rVV10's median error is 26% (0.08 eV), more often too high than too low, which misses our mark of 20%. Between cases that share an adatom or a substrate and differ by over 0.1 eV, it has the right order in 169 of 186 pairs, with a mean error of 47% of the mean difference. The measurements have errors too, and those of different laboratories sometimes differ severalfold. On the 67 that all three have, the median errors are 25% in r²SCAN+rVV10, 26% in PBEsol and 19% in RPBE.", "Against 26 measured adsorption energies of metal atoms, nearly all on metals, r²SCAN+rVV10's median error is 26% (0.53 eV; always guessing the measured median gives 15%), and it binds too strongly in 21. That misses our mark of 10%.", "A harder search from other starts, begun on another potential, was made for 24 random cases of this sort. It changed none of 31 barriers by over 0.03 eV, and 2 more had a value in only one of the searches. Rearranged structures are only met by chance, and it met one over 0.1 eV below the usual search's lowest in 1 of those cases. In one its lowest site was 1.6 eV (20%) higher.", "In 15 random cases on flat metals, two more layers with a finer k-mesh and more vacuum changed barriers by a mean of 0.01 eV (2% of their mean size) and at most 0.03 eV, and adsorption energies by a mean of 0.04 eV (1% or less of their mean size) and at most 0.14 eV. In 1 case the larger cell gave no barrier. In one more the two cells' lowest sites were unlike structures, 2.8 eV apart.", "In 11 random cases on flat metals, a wider cell changed barriers by a mean of 0.01 eV (3% of their mean size) and at most 0.07 eV, and adsorption energies by a mean of 0.04 eV (1% of their mean size) and at most 0.11 eV. In one more the two cells' lowest sites were unlike structures, 1.1 eV apart."], "meanings": "An adsorption energy is from the clean slab and the free atom, and is negative where the atom binds. A barrier for hopping is the highest saddle on the lowest route that was found from the adatom's lowest site to a copy of it, less that site's energy. A structure counts as rearranged, and not as a site, if an atom of the slab has left its place, or if the adatom lies over 2 Å below where it would touch the slab from above (by covalent radii).", "energies_eV": {"barrier for hopping, in the easiest direction": {"r²SCAN+rVV10": 0.286, "PBEsol": 0.271, "RPBE": 0.247}, "adsorption energy": {"r²SCAN+rVV10": -5.072, "PBEsol": -5.278, "RPBE": -4.142}}, "agreement_between_methods": ["The barrier for hopping spans 0.039 eV among these 3 methods, or 15% of their mean size.", "The adsorption energy spans 1.136 eV among these 3 methods, or 24% of their mean size.", "They agree on the sign of each energy that more than one of them gives."], "rates_per_second": {"about": "At 25, 100, 250 and 400 °C, for crossing one copy of that saddle from the site that its barrier counts from, by transition-state theory with no tunnelling or recrossing. Every method takes r²SCAN+rVV10's prefactors, which treat the adatom alone, on a held slab, as a quantum harmonic oscillator. The prefactors haven't been checked against measurements, and an error of 0.1 eV in a barrier changes a rate 49-fold at 25 °C and 5.6-fold at 400 °C.", "hopping, in the easiest direction": {"prefactor": "1.7e12, 1.7e12, 1.7e12, 1.7e12 (from vibrations of 2.0, 2.1 and 4.8 THz at the site, and 2.5 and 4.8 THz across the saddle)", "r²SCAN+rVV10": "2.5e7, 2.3e8, 3.0e9, 1.2e10", "PBEsol": "4.5e7, 3.7e8, 4.2e9, 1.6e10", "RPBE": "1.1e8, 7.9e8, 7.1e9, 2.4e10", "fastest_over_slowest": "4.6, 3.4, 2.4, 2"}}, "routes_in_r²SCAN+rVV10": {"barrier for hopping, in the easiest direction": "Routes of this height span the whole plane. On the corrected potential one of them has 2 moves, of 1.5 and 1.5 Å, and advances by (1.3, -2.3) Å."}, "sites_and_saddles_in_r²SCAN+rVV10": {"lowest site": {"place": "an fcc hollow (above no atom of the second layer)", "nearest_neighbours_A": "3 Ir at 2.56", "height_over_the_clean_slab's_outermost_atom_A": 2.08, "most_displaced_atom_of_the_slab": "Ir, by 0.04 Å", "adatom's_Bader_charge_e": -0.13, "adatom's_Hirshfeld_moment_muB": 0.0, "change_in_the_work_function_eV": -0.52, "atoms_around_the_adatom_A": "Pt 0.00 0.00 0.00; Ir -1.33 -0.77 -2.05; Ir 0.00 1.54 -2.04; Ir 1.34 -0.77 -2.04; Ir -2.64 1.53 -2.08; Ir 0.00 -3.05 -2.08; Ir 2.64 1.53 -2.08"}, "saddle of the hop": {"energy_over_the_lowest_site_eV": 0.286, "place": "a bridge", "nearest_neighbours_A": "2 Ir at 2.50", "height_over_the_clean_slab's_outermost_atom_A": 2.1, "most_displaced_atom_of_the_slab": "Ir, by 0.05 Å", "adatom's_Bader_charge_e": -0.13, "adatom's_Hirshfeld_moment_muB": 0.0, "change_in_the_work_function_eV": -0.48, "adatom's_rough_share_of_the_motion_along_the_path": 0.95, "atoms_around_the_adatom_A": "Pt 0.00 0.00 0.00; Ir -0.72 1.15 -2.10; Ir 0.63 -1.20 -2.10; Ir 1.92 1.11 -2.05; Ir -2.01 -1.16 -2.06; Ir 0.62 3.41 -2.10; Ir 3.26 -1.17 -2.10; Ir -3.34 1.12 -2.10; Ir -0.70 -3.46 -2.10"}, "other site 1": {"energy_over_the_lowest_site_eV": 0.09, "place": "an hcp hollow (above an atom of the second layer)", "nearest_neighbours_A": "3 Ir at 2.57", "height_over_the_clean_slab's_outermost_atom_A": 2.09, "most_displaced_atom_of_the_slab": "Ir, by 0.04 Å", "adatom's_Bader_charge_e": -0.13, "adatom's_Hirshfeld_moment_muB": 0.0, "change_in_the_work_function_eV": -0.52, "atoms_around_the_adatom_A": "Pt 0.00 0.00 0.00; Ir 1.33 0.77 -2.05; Ir 0.00 -1.54 -2.05; Ir -1.33 0.77 -2.05; Ir 2.64 -1.53 -2.09; Ir 0.00 3.05 -2.09; Ir -2.64 -1.53 -2.09"}}, "clean_surface": {"work_function_eV": {"r²SCAN+rVV10": 5.63, "PBEsol": 5.61, "RPBE": 5.35}, "top_layer's_d_band_centre_from_the_Fermi_level_eV": {"r²SCAN+rVV10": {"Ir": -2.58}}}, "free_atom": {"moment_muB": {"r²SCAN+rVV10": 2.0, "PBEsol": 2.0, "RPBE": 2.0}, "has_fractional_occupations_in": ["PBEsol"]}, "run_times": ["r²SCAN+rVV10 relaxation of a bulk metal in the DFT code (1 atoms): 12 s on 8 vCPUs (AMD EPYC).", "r²SCAN+rVV10 relaxation of a clean slab (64 atoms): 561 s on 16 vCPUs (AMD EPYC).", "search for sites and paths on the learned potential PET-MAD-S v1.6.0 (65 atoms): 321 s on 8 vCPUs (AMD EPYC).", "r²SCAN+rVV10 single points that steer the search in the DFT code, 3 runs (65 atoms): 17 to 18 s each on one H100.", "search for sites and paths on the learned potential PET-MAD-S v1.6.0, corrected to the DFT points so far, 2 runs (65 atoms): 171 to 248 s each on 8 vCPUs (AMD EPYC, Intel Xeon).", "r²SCAN+rVV10 points that settle a minimum, and its search for lower states, in the DFT code, 2 runs (65 atoms): 50 s each on one H100.", "r²SCAN+rVV10 points that settle a saddle, and its search for lower states, in the DFT code (65 atoms): 76 s on one H100.", "r²SCAN+rVV10 single point of a clean slab, with the search for lower states, in the DFT code (64 atoms): 1,066 s on 16 vCPUs (Intel Xeon).", "r²SCAN+rVV10 states of a free atom in the DFT code (1 atoms): 323 s on 8 vCPUs (AMD EPYC).", "r²SCAN+rVV10 single points for the adatom's vibrations in the DFT code, 2 runs (65 atoms): 25 to 26 s each on one H100.", "PBEsol relaxation of a bulk metal in the DFT code (1 atoms): 8 s on 8 vCPUs (AMD EPYC).", "PBEsol relaxation of a clean slab, 2 runs (64 atoms): 25 to 259 s each on 16 vCPUs (AMD EPYC, Intel Xeon).", "PBEsol single point of a clean slab, with the search for lower states, in the DFT code (64 atoms): 249 s on 16 vCPUs (Intel Xeon).", "PBEsol states of a free atom in the DFT code (1 atoms): 16 s on 8 vCPUs (AMD EPYC).", "PBEsol points that settle a minimum, and its search for lower states, in the DFT code, 2 runs (65 atoms): 25 to 39 s each on one H100.", "PBEsol points that settle a saddle, and its search for lower states, in the DFT code (65 atoms): 34 s on one H100.", "RPBE relaxation of a bulk metal in the DFT code (1 atoms): 9 s on 8 vCPUs (AMD EPYC).", "RPBE relaxation of a clean slab, 2 runs (64 atoms): 38 to 451 s each on 16 vCPUs (Intel Xeon).", "RPBE single point of a clean slab, with the search for lower states, in the DFT code (64 atoms): 300 s on 16 vCPUs (AMD EPYC).", "RPBE states of a free atom in the DFT code (1 atoms): 24 s on 8 vCPUs (AMD EPYC).", "RPBE points that settle a minimum, and its search for lower states, in the DFT code, 2 runs (65 atoms): 26 to 37 s each on one H100.", "RPBE points that settle a saddle, and its search for lower states, in the DFT code (65 atoms): 36 s on one H100."]}